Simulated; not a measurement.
{"formula": "KPb2Cl5", "space_group": "P2_1/c", "property": "the elastic constants, and the bulk, shear and Young's moduli", "method": {"name": "small strains, starting from the crystal as relaxed in BEEF-vdW", "program": "VASP 6.6.1", "run_in": "BEEF-vdW", "as_run": ["VASP strained the relaxed crystal, in BEEF-vdW."], "by_quantity": ["bulk modulus: BEEF-vdW, Hill's mean"], "in_general": "The cell is strained slightly along each independent direction, its atoms are relaxed, and the elastic constants are read from the stresses, in the ground state's own method and magnetic order. The moduli are Hill's means for a dense polycrystal at 0 K. They say how a perfect crystal gives at first, and nothing of when it yields or breaks. Our DFT code, VASP or ABINIT gives the forces and stresses, and our own scripts fit the constants to them. Outside our DFT code they also relax the atoms, and they correct VASP's stress for its cutoff."}, "notes": ["VASP strained the relaxed crystal, in BEEF-vdW."], "values": {"bulk_modulus_in_GPa": 13, "shear_modulus_in_GPa": 9, "Young's_modulus_in_GPa": 22}, "structure": {"cell": {"a": 9.048, "b": 8.355, "c": 12.841, "beta": 90.56}, "sites": [["K", "4e", 0.0128, 0.0546, 0.3291], ["Pb", "4e", 0.2413, 0.56, 0.4966], ["Pb", "4e", 0.5151, -0.018, 0.3267], ["Cl", "4e", 0.0391, 0.1831, 0.0735], ["Cl", "4e", 0.2585, 0.6813, 0.7156], ["Cl", "4e", 0.2542, 0.1427, 0.808], ["Cl", "4e", 0.2835, 0.542, 0.9972], ["Cl", "4e", 0.4622, 0.1603, 0.1031]], "relaxed_in": "BEEF-vdW", "starting_structure": "a measured one from the Crystallography Open Database"}, "notes_on_the_results": {"notes": ["Elastic constants in GPa (atoms relaxed under strains of about 1%, x along a and y in the plane of a and b): C₁₁ = 30.6, C₁₂ = 7.0, C₁₃ = 13.3, C₂₂ = 13.8, C₂₃ = 8.8, C₃₃ = 34.4, C₄₄ = 10.3, C₅₅ = 9.5, C₆₆ = 11.0, C₁₅ = 3.7, C₂₅ = 2.2, C₃₅ = 1.2, C₄₆ = 0.2.", "A polycrystal, by Hill's mean: bulk modulus 13.3 GPa, shear modulus 9.0 GPa, Young's modulus 22.0 GPa, Poisson's ratio 0.23."]}, "run_times": {"this_calculation": ["The learned potential PET-OMat, finite-difference Hessian to precondition DFT's relaxation, 9 runs (32 atoms): 15 to 20 s each on 4 vCPUs (AMD EPYC), summing to 2.5 min.", "VASP, BEEF-vdW relaxation in a fixed cell for the elastic constants, 9 runs (32 atoms, 24 k-points): from 11 min (2 steps) to 61 min (7 steps) on 32 vCPUs, summing to 4.1 h.", "Together these used 132 vCPU-hours."]}}